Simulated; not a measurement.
{"formula": "Nd2AuP3", "space_group": "Pnma", "property": "plasma frequency and Fermi velocity", "method": {"name": "r²SCAN", "program": "Our DFT code and BoltzTraP2 26.3.1", "known_error": "In our tests on 28 metals, its plasma frequencies missed the measured ones by 13% in the median and were mostly too high, most of all in the magnets Fe and FeSn, at 1.7 and 2.6 times the measured."}, "notes": ["BoltzTraP2 interpolated the bands from 198 irreducible k-points. The sums over the Fermi surface are at 300 K, without spin–orbit coupling. The plasma frequency is Drude's, unscreened. All electrons are taken to have one mean free path λ, which isn't calculated. Correlations that make electrons heavier are left out.", "The remaining notes are on the crystal's structure and ground state.", "A measured crystal that otherwise matches it is reported with a distortion to a lower symmetry, which the calculated one lacks.", "Nd is calculated as trivalent, with its 4f electrons held in the core, so their moment and levels are left out. Its PAW file is pslibrary's, regenerated with an added f projector that was set by agreement with VASP.", "The ground state's values with spin–orbit coupling are our DFT code's without it, plus the changes that VASP finds in r²SCAN, since our DFT code can't add it with our PAW files that hold 4f electrons in the core."], "structure": {"cell": {"a": 7.736, "b": 4.186, "c": 16.295}, "sites": [["Nd", "4c", 0.0938, 0.25, 0.2049], ["Nd", "4c", 0.234, 0.25, 0.4787], ["Au", "4c", 0.4988, 0.25, 0.8544], ["P", "4c", 0.0365, 0.25, 0.9052], ["P", "4c", 0.2024, 0.25, 0.7963], ["P", "4c", 0.3846, 0.25, 0.0903]], "relaxed_in": "r²SCAN", "starting_structure": "a measured one from the Crystallography Open Database"}, "values": {"plasma_frequency_eV": 1.37, "rms_fermi_velocity_1e5_m_per_s": 4.36, "resistivity_times_mean_free_path_1e-16_ohm_m2": 118, "lowest_plasma_frequency_eV": 0.87, "highest_plasma_frequency_eV": 1.93, "resistivity_times_mean_free_path_along_best_axis_1e-16_ohm_m2": 66.0, "resistivity_times_mean_free_path_along_worst_axis_1e-16_ohm_m2": 275}, "ground_state": {"method": "r²SCAN", "program": "our DFT code", "energy_above_hull_meV_per_atom": 54, "magnetic_order_without_4f_moments": "none"}, "notes_on_the_results": {"notes": ["The plasma frequency is 1.93 eV along b, 1.08 along a and 0.87 along c, with a root mean square of 1.37. On their own k-mesh, these sums have 0.083 states per eV and atom at the Fermi level.", "The resistivity times λ is 66.0 × 10⁻¹⁶ Ω m² along b, 149 along a and 275 along c, with a harmonic mean of 118.", "The remaining notes are on the crystal's structure and ground state.", "The crystal's relaxation began in space group P2_1/c with 24 atoms in the primitive cell, and ended within 0.03 Å of the higher symmetry of space group Pnma."]}, "run_times": {"this_property": ["Our DFT code, r²SCAN single point with band energies, 5 runs (24 atoms, 100 k-points): from 19 s (bands at 42 k-points) to 57 s (bands at 320 k-points) on 16 vCPUs, summing to 3.5 min.", "BoltzTraP2, band interpolation and Boltzmann transport, 3 runs (24 atoms): from 2 s (7 bands, 42 irreducible k-points) to 2 s (8 bands, 198 irreducible k-points) on 4 vCPUs (AMD EPYC), summing to 6 s.", "Together these used 56 vCPU-minutes."]}}